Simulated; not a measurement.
{"material": "amorphous In₅₀Ge₃₀Si₂₀ oxide", "nominal_atomic_percent": {"Ge": 10.91, "In": 18.18, "O": 63.64, "Si": 7.27}, "how_its_cells_were_made": "The learned potential PET-MAD-S 1.6 cooled 6 melts of about 99 atoms (starting temperature 3400 to 3800 K) at 76 to 84 K/ps, with its pressure corrected to DFT's, to 45% of their starting temperature, and then to 300 K in a few ps. VASP, in r²SCAN+rVV10 without spin, then relaxed each glass's atoms and volume at 0 K. Springs kept the hot anions from pairing. So fast a quench leaves more disorder than a real glass has, and the composition may really crystallise or unmix.", "cell": "Number 2 of 6. One cell's values scatter about the glass's.", "atoms_in_the_cell": {"Ge": 11, "In": 18, "O": 63, "Si": 7}, "structure": {"method": "A learned potential's quench, last relaxed in r²SCAN+rVV10 by our DFT code.", "cubic_cell_side_angstrom": 11.03, "positions_angstrom": {"Ge": [[8.77, 9.78, 4.25], [1.25, 10.23, 8.6], [0.16, 9.35, 2.51], [7.26, 0.7, 0.73], [6.67, 7.69, 3.25], [10.69, 2.06, 5.95], [6.03, 9.98, 7.89], [1.87, 2.64, 0.92], [5.48, 6.97, 8.65], [2.14, 7.46, 9.48], [2.82, 7.79, 5.12]], "In": [[0.01, 7.26, 6.94], [2.3, 2.28, 7.66], [4.58, 1.81, 1.93], [6.53, 4.35, 3.92], [0.57, 6.15, 3.73], [7.64, 7.1, 6.34], [7.77, 1.59, 6.5], [4.08, 0.27, 10.13], [9.16, 6.13, 10.24], [5.0, 8.09, 0.27], [9.53, 3.62, 1.6], [3.64, 5.34, 2.74], [2.06, 1.02, 3.85], [5.07, 3.67, 8.23], [10.21, 1.41, 10.16], [9.31, 9.83, 7.63], [6.21, 5.05, 0.65], [3.67, 9.52, 2.61]], "O": [[0.14, 2.33, 0.83], [0.29, 1.76, 4.39], [2.73, 0.96, 5.97], [7.93, 5.28, 5.19], [8.23, 4.81, 0.55], [6.97, 3.14, 7.55], [0.13, 7.65, 2.39], [7.49, 10.91, 7.77], [4.0, 0.42, 3.35], [3.51, 6.68, 6.29], [1.08, 7.72, 5.19], [9.29, 8.02, 10.79], [9.73, 0.82, 6.75], [8.49, 5.11, 8.62], [2.97, 1.38, 0.44], [4.68, 4.91, 4.63], [8.22, 0.45, 4.44], [1.29, 6.53, 8.33], [9.31, 3.16, 5.62], [7.75, 10.1, 0.35], [3.28, 7.54, 3.45], [0.33, 9.48, 7.34], [1.94, 6.75, 0.0], [2.94, 10.33, 7.98], [4.47, 6.13, 0.98], [1.53, 9.07, 9.86], [5.71, 1.24, 0.14], [9.75, 10.4, 9.68], [5.1, 10.81, 6.66], [3.98, 1.96, 8.74], [2.55, 2.73, 2.56], [10.77, 5.14, 0.22], [0.57, 3.01, 7.08], [2.16, 4.06, 10.94], [6.23, 7.63, 4.92], [10.44, 5.72, 5.65], [5.27, 3.76, 2.19], [6.64, 0.8, 2.44], [1.62, 5.28, 2.09], [6.81, 6.06, 2.62], [1.68, 10.22, 2.72], [8.69, 1.67, 0.66], [3.25, 9.47, 5.39], [6.24, 8.23, 7.61], [5.59, 8.64, 2.24], [6.38, 6.94, 10.17], [5.44, 9.91, 9.49], [2.21, 5.09, 4.65], [6.42, 3.84, 9.86], [3.45, 4.02, 6.9], [8.06, 2.95, 3.03], [6.49, 2.24, 4.83], [8.89, 2.51, 9.09], [3.78, 9.7, 0.53], [8.5, 9.09, 5.8], [8.14, 8.69, 3.04], [10.44, 10.0, 3.96], [10.03, 4.67, 3.43], [9.16, 7.62, 7.77], [1.01, 0.87, 9.07], [5.68, 5.63, 7.63], [10.33, 10.1, 1.15], [3.91, 7.53, 9.27]], "Si": [[9.43, 4.67, 4.97], [7.81, 3.68, 8.91], [7.39, 1.6, 3.63], [9.28, 9.56, 0.02], [1.31, 5.37, 0.5], [3.5, 10.66, 6.46], [3.45, 5.13, 5.7]]}}, "density": {"method": "The volume that VASP's r²SCAN+rVV10 gave after the learned potential's quench.", "known_error": "It was 4% from the measured density (root mean square) in 45 oxide glasses and dense films.", "g_per_cm3": 5.04}, "thermal_conductivity": {"method": "Calculated by the harmonic theory of Allen and Feldman, in r²SCAN+rVV10 without spin, by our plane-wave PAW DFT code. That relaxed the cell's atoms again at its volume, to 0.003 eV/Å, and found its force constants by perturbation theory, at 500 eV and Γ. They were interpolated to 4×4×4 wavevectors, with the long-ranged forces of the Born charges. A mode's diffusivity sums its couplings to the others by the heat flux, and we gave that sum's delta function a Gaussian's standard deviation of 1.1 meV, which is four spacings of the lower half of the modes. The modes have Bose–Einstein statistics, and the structure is frozen at every temperature. Anharmonicity, the long free paths of sound waves, any electrons' heat and a film's interfaces are left out.", "known_error": "It usually reads low, and it failed its check on films. For about 55 bulk oxide glasses at room temperature, it gave a median 0.8 of the measured value, and 0.65 to 1.1 for eight in ten. About a quarter of those were measured as diffusivities, which we multiplied by our own heat capacities. For 19 oxide and nitride films the median was 0.8 too, but that range was 0.5 to 1.6, and it predicted the changes between one laboratory's films no better than assuming none. In–Zn and In–Ga–Zn oxides read 0.45 to 0.75, and no oxide of Hf or Zr could be checked. Other temperatures are nearly unchecked, and the cold values can be much lower still, as Si₃N₄'s was at 100 K.", "cautions": ["Some of these results are doubtful; see the notes after them."], "at_300_k_w_per_m_k": 0.601, "along_x_y_and_z_at_300_k_w_per_m_k": [0.621, 0.608, 0.575], "by_temperature_w_per_m_k": {"100 K": 0.381, "150 K": 0.476, "200 K": 0.535, "250 K": 0.574, "300 K": 0.601, "400 K": 0.636, "500 K": 0.657, "600 K": 0.669}, "notes_on_the_results": {"cautions": ["In this cell, some interpolated modes away from Γ are imaginary, and are left out."]}}, "dielectric_response": {"method": "Perturbation theory in r²SCAN+rVV10 by our DFT code, on a shifted 2×2×2 mesh, with the ions' part from the harmonic modes at Γ. One soft mode can dominate that part in a cell.", "known_error": "These weren't themselves checked against measurements. In 356 oxide cells both constants were a median 2% above those of a method in VASP, whose static constant erred by about 25% against measured oxides. That one was 1.6 to 1.8 times too high for five of nine films with much La or Zr, and only 0.4 to 0.6 of the four highest measured constants, those of Nb₂O₅, SrTa₂O₆, LaLuO₃ and a bismuth borate.", "electronic_dielectric_constant": 3.36, "static_dielectric_constant": 9.76, "mean_born_charges_e": {"Ge": 3.27, "In": 3.24, "O": -1.86, "Si": 3.29}}, "run_times": ["r²SCAN+rVV10 relaxation, perturbation theory with a field and Allen–Feldman sums in our DFT code (99 atoms): 510 s on 16 vCPUs (AMD EPYC)."]}